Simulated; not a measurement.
{"formula": "Ga12Al6Ge", "space_group": "R-3", "property": "orbital make-up of the electronic states", "method": {"name": "r²SCAN, with Löwdin's projections of the states", "program": "our DFT code", "known_error": "In our tests on 61 crystals, our DFT code and VASP agreed within 0.05 eV on a centre and 1 point on a share nine times in ten, but another choice of orbitals often changes a share by 10 to 60% of itself, and typically moves a centre by 0.1 eV, or by 0.3 for an early metal's d and 0.7 for a metal's p."}, "notes": ["Our DFT code projects the states on free atoms' orbitals, made orthogonal by Löwdin's method, and our own script averages over energy, so counts and shares are approximate.", "A shell's centre is the mean energy of the middle 80% of its filled states, over all its element's atoms, and its marks are the means around their 10% and 90% points. Its count includes its share of the bonds, so a formally empty shell has one too.", "Energies are from the Fermi level, and states are counted down to −17 eV. A shell may have gaps between its marks, so its centre is a mean and needn't be a level. Weight in a distant band can pull a mark far out, and the centre too.", "Densities of states are of both spins, and are converged to about 5%, except beside narrow peaks and in dips. Those at the Fermi level are averaged over about 0.1 eV, so beside a steep edge they take in its tail.", "The rest of the states lies in shells that aren't named, such as most elements' outer s, or in no orbital, as between the atoms."], "values": {"filled_shells": {"Ga 4s": {"electrons_per_atom": 1.1, "centre_eV": -5.89, "lower_mark_eV": -10.2, "upper_mark_eV": -1.2}, "Ga 4p": {"electrons_per_atom": 1.9, "centre_eV": -4.03, "lower_mark_eV": -9.0, "upper_mark_eV": -0.7}, "Al 3p": {"electrons_per_atom": 1.9, "centre_eV": -4.37, "lower_mark_eV": -9.2, "upper_mark_eV": -0.9}, "Ge 4s": {"electrons_per_atom": 1.4, "centre_eV": -8.09, "lower_mark_eV": -11.2, "upper_mark_eV": -2.0}, "Ge 4p": {"electrons_per_atom": 2.5, "centre_eV": -3.62, "lower_mark_eV": -7.9, "upper_mark_eV": -0.7}}, "states_at_the_fermi_level_per_eV_per_atom": 0.36, "mean_states_per_eV_per_atom_in_ranges_from_the_fermi_level": {"−1.5 to 0 eV": 0.36, "−0.3 to 0 eV": 0.36, "0 to 0.3 eV": 0.35, "0 to 1.5 eV": 0.37}, "shares_at_the_fermi_level_percent": {"Ga 4p": 49, "Ga 4s": 18, "Al 3p": 18, "Ge 4p": 5, "Ge 4s": 1, "the rest": 10}, "states_at_the_fermi_level_per_eV_per_atom_of_its_element": {"Ga 4s": 0.1, "Ga 4p": 0.28, "Al 3p": 0.2, "Ge 4s": 0.088, "Ge 4p": 0.31}}, "structure": {"cell": {"a": 10.802, "c": 10.605}, "sites": [["Ga", "18f", 0.0499, 0.2588, 0.9298], ["Ga", "18f", 0.0549, 0.2558, 0.4404], ["Al", "18f", 0.0336, 0.1676, 0.6946], ["Ge", "3a", 0, 0, 0]], "relaxed_in": "r²SCAN", "starting_structure": "a calculated one from the Alexandria database"}, "ground_state": {"method": "r²SCAN", "program": "our DFT code", "energy_above_hull_meV_per_atom": 122, "magnetic_order": "none"}, "notes_on_the_results": {"notes": ["Within 1.5 eV of the Fermi level the density of states, per eV and atom and averaged over about 0.1 eV, is highest (0.41) at +1.20 eV. Within 1.5 eV of the Fermi level it is lowest (0.32) at the lower end of that range."]}, "run_times": {"this_property": ["Our DFT code, r²SCAN single point with density of states (19 atoms, 5×5×5 k-mesh, 10×10×10 k-mesh for the density of states): 52 s on 16 vCPUs (Intel Xeon)."]}}